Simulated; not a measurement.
{"material": "amorphous SiO₂/largely crystalline HfO₂ with an oxide layer of 75% Be and 25% Tb", "family": "dipole layers between amorphous silica and largely crystalline hafnia", "design": {"dopant": "Be", "codopant": "Tb", "share": 25}, "added_cations_1e14_per_cm2": {"Be": 5.44, "Tb": 1.81}, "method": "Learned potentials made this structure. NEP89 quenched the two films, and PET-MAD relaxed them, and then, with every mass set to 25 u, melted the middle of the stack at 5000 K, held it at 3200 K for 4.5 ps, cooled it to 1400 K in 9 ps and then to 100 K, and relaxed it. r²SCAN in our DFT code at 500 eV (PAW, Γ point, dipole correction) then relaxed it for up to 12 steps, towards 0.12 eV/Å. Atoms tagged 0 stayed where the potentials put them, and those tagged 2 moved as one body. The undoped stacks' and crystalline oxides' values were calculated beforehand in our DFT code, with the same PAW files. A threshold shift is the vacuum step of a blank, which is the same stack with a layer of HfO₂, less this stack's. The learned potential is poor for open 4f shells, so it melted Y in place of Tb, and only the DFT relaxation tells the two apart. There Tb is trivalent, with its 4f electrons held in the core, so their levels are left out of the gap.", "check_against_measurements": "This method missed its check: for six elements, differences between mean shifts were 0.32 V off, where 0.25 was allowed and predicting no change gives 0.44. That supports a large change's direction, and not its size. The other quantities are unchecked. No measured shift was compared for Be. No measured shift was compared for Tb.", "limits": "There is no silicon channel, gate metal or fixed charge, and the layer was put at the interface by hand. The potentials have no explicit long-range electrostatics. PET-MAD's energies favour large dipoles more than r²SCAN's do, so it probably exaggerates differences between layers. The slab's free faces can set its gap. The melt's height is fixed by an assumed volume for each oxide, which the added thickness mostly repeats.", "note": "This is one small glass. Its step scatters from glass to glass by 0.6 to 1.2 V, depending on the layer, so only the mean of many is a prediction. A state's shares are as our DFT code divides it among the atoms, and another division would give other shares.", "caution": "Some of these results are doubtful; see the notes after them.", "zero_of_the_shifts": "The blank only adds HfO₂ to HfO₂, which should shift nothing, yet its vacuum step lies 0.26 ± 0.05 V from that of the stack with no layer, for an unknown cause. So the zero of these shifts is unsure by about that much, and those from the blank were mostly more negative than the measured ones. This layer's mean shift is negative from the blank and positive from the stack with no layer, so the calculation doesn't show which way it moves a threshold.", "threshold_shift_of_all_cells_V": {"mean": -0.131, "standard_error": 0.073, "cells": 128, "mean_from_the_stack_with_no_layer": 0.133}, "r2SCAN": {"vacuum_step_hafnia_less_silica_eV": -2.078, "slab_gap_eV": 3.87, "highest_filled_state_shares": {"Si": 0.02, "O": 0.94, "Hf": 0.01, "Be": 0.03, "Tb": 0.01}, "lowest_empty_state_shares": {"Si": 0.0, "O": 0.4, "Hf": 0.6, "Be": 0.0, "Tb": 0.0}, "threshold_shift_V": 0.146, "largest_force_left_eV_per_angstrom": 0.095, "dopants": {"Be": {"effective_coordination_number": 2.99, "oxygen_bond_angstrom": 1.552, "share_of_its_oxygens_on_Si": 0.5, "share_of_its_oxygens_on_Hf": 0.44}, "Tb": {"effective_coordination_number": 4.67, "oxygen_bond_angstrom": 2.251, "share_of_its_oxygens_on_Si": 0.33, "share_of_its_oxygens_on_Hf": 0.5}}, "Si_O_Si_bridges": 42, "oxygens_on_one_Si": 12, "O_O_bonds": 0}, "structure_from_the_learned_potentials": {"cell_angstrom": [10.5, 10.5, 28.0], "elements": "Si O O O O Si Si O O O Si O Si O O Si Si O Si Si O O O O O O O Si O O Si O O O O O O O Si O Si Si O O Si O Si O O O O Si O O O O Si O O O Si O O Si O O Si O O Si Si Si O Hf Hf O O O O O O O O Hf O Hf O O O O O Hf O Hf O Hf O O O O O Hf Hf O O Hf Hf O O O O O Hf Hf O O O O Hf Hf O O O O Hf Hf O O O O Hf Hf O O Hf Hf O Hf Hf O O O Hf O O O Be O O Tb Be O Tb Be Be O O O Be Be O", "tags": "00000101101101110010101010110010110000110110010101101101111000011010010022122212111111222121212112212111221211122211112212211211122222211221221111111111111111111", "positions_angstrom": [[2.89, 8.423, 5.773], [7.888, 6.806, 6.122], [8.286, 2.009, 7.1], [9.665, 8.575, 5.625], [4.387, 8.602, 5.198], [8.848, 2.746, 11.396], [6.776, 9.222, 8.655], [4.128, 3.541, 9.723], [8.496, 6.29, 12.987], [8.072, 8.752, 7.791], [10.425, 9.711, 12.312], [10.2, 5.67, 10.692], [1.938, 3.24, 6.84], [7.162, 0.065, 9.417], [7.992, 8.467, 14.477], [8.787, 5.294, 9.904], [1.843, 8.073, 8.315], [3.144, 2.26, 6.361], [8.093, 7.818, 13.019], [1.388, 6.0, 6.315], [5.962, 2.089, 10.539], [4.971, 0.527, 5.608], [3.733, 8.683, 12.136], [1.742, 9.541, 5.416], [8.584, 3.694, 10.1], [8.966, 5.626, 8.31], [6.544, 7.794, 12.264], [7.059, 4.886, 15.775], [0.643, 9.047, 7.773], [0.4, 2.81, 6.536], [0.482, 1.208, 10.095], [2.182, 4.626, 6.078], [6.246, 8.114, 9.64], [6.936, 3.622, 16.926], [7.006, 9.18, 5.363], [5.868, 2.868, 6.052], [1.496, 6.551, 7.847], [10.315, 5.756, 6.018], [3.225, 7.492, 11.132], [7.397, 5.984, 10.466], [8.16, 8.385, 6.197], [6.77, 0.719, 10.852], [8.165, 1.288, 11.437], [10.125, 0.452, 6.146], [8.85, 5.644, 6.686], [2.096, 1.672, 10.208], [0.329, 9.528, 6.236], [2.423, 8.108, 9.822], [4.987, 1.571, 8.112], [10.434, 2.33, 11.172], [2.118, 6.501, 11.768], [9.874, 1.693, 7.117], [0.279, 10.278, 10.774], [5.962, 10.284, 11.79], [2.157, 7.042, 5.338], [4.623, 6.632, 10.85], [6.213, 7.048, 10.821], [1.877, 4.083, 11.07], [9.11, 8.757, 12.136], [5.635, 9.435, 7.528], [4.702, 1.822, 6.519], [6.578, 3.609, 8.414], [3.113, 8.473, 7.39], [0.981, 5.364, 11.691], [8.556, 3.526, 12.729], [1.97, 3.516, 8.425], [2.558, 3.238, 9.871], [10.328, 1.296, 8.602], [8.047, 4.34, 6.222], [5.433, 2.728, 9.19], [7.188, 3.207, 6.944], [5.518, 9.542, 5.915], [3.49, 2.097, 20.974], [10.489, 0.626, 22.367], [1.775, 7.039, 16.653], [6.985, 2.096, 20.979], [5.234, 4.584, 22.744], [5.24, 7.025, 22.795], [5.25, 9.678, 14.133], [5.241, 9.833, 22.74], [1.678, 8.652, 19.279], [8.444, 4.643, 14.973], [8.711, 8.679, 19.108], [3.324, 9.79, 18.667], [10.222, 0.508, 13.265], [0.046, 4.782, 18.556], [10.486, 4.624, 20.787], [10.484, 7.348, 20.982], [10.494, 9.875, 20.783], [0.418, 2.546, 14.606], [1.742, 9.83, 22.738], [3.68, 4.893, 15.071], [3.486, 4.625, 20.789], [3.431, 4.628, 18.686], [10.487, 2.099, 20.981], [6.96, 4.909, 18.713], [7.281, 8.904, 17.038], [3.487, 7.345, 20.984], [8.735, 4.584, 22.743], [10.253, 6.109, 16.69], [6.992, 7.344, 20.976], [0.097, 4.419, 15.134], [8.797, 7.468, 17.39], [1.715, 3.564, 19.152], [1.741, 1.772, 22.791], [3.49, 0.626, 22.365], [5.163, 2.145, 17.216], [8.733, 7.028, 22.802], [5.365, 8.656, 19.116], [2.977, 0.438, 13.517], [8.577, 3.466, 19.081], [3.493, 9.87, 20.784], [6.988, 5.878, 22.371], [8.736, 3.214, 21.269], [4.828, 1.275, 15.526], [0.096, 8.552, 17.079], [5.298, 3.469, 19.11], [10.166, 3.501, 17.039], [6.986, 0.628, 22.37], [8.737, 8.464, 21.267], [9.07, 0.659, 18.521], [1.735, 4.58, 22.743], [8.741, 9.837, 22.735], [5.071, 6.011, 18.555], [8.668, 2.165, 17.316], [1.737, 8.461, 21.267], [1.782, 4.956, 15.964], [8.777, 1.261, 15.502], [0.52, 4.938, 13.186], [5.235, 1.777, 22.797], [5.236, 3.216, 21.269], [5.24, 8.462, 21.268], [1.731, 7.023, 22.797], [6.988, 9.874, 20.786], [10.482, 5.876, 22.372], [6.995, 10.003, 18.65], [3.946, 3.809, 16.885], [1.738, 3.214, 21.267], [3.484, 5.876, 22.374], [3.49, 8.127, 17.503], [8.735, 1.777, 22.796], [6.988, 4.622, 20.788], [0.186, 9.884, 18.619], [4.809, 0.653, 18.49], [6.913, 1.063, 17.307], [1.794, 0.395, 18.061], [8.406, 4.87, 13.359], [7.255, 6.085, 16.868], [1.883, 5.972, 18.376], [7.024, 10.21, 15.219], [4.728, 7.49, 18.248], [3.131, 3.687, 13.713], [1.814, 2.214, 12.967], [4.277, 0.352, 14.372], [5.286, 9.207, 12.637], [3.1, 6.826, 15.216], [8.79, 6.007, 18.852], [1.225, 8.951, 12.835], [2.617, 9.532, 12.92], [9.892, 1.379, 14.453], [5.739, 4.969, 14.915]]}, "structure_after_r2SCAN": {"cell_angstrom": [10.5, 10.5, 28.0], "elements": "Si O O O O Si Si O O O Si O Si O O Si Si O Si Si O O O O O O O Si O O Si O O O O O O O Si O Si Si O O Si O Si O O O O Si O O O O Si O O O Si O O Si O O Si O O Si Si Si O Hf Hf O O O O O O O O Hf O Hf O O O O O Hf O Hf O Hf O O O O O Hf Hf O O Hf Hf O O O O O Hf Hf O O O O Hf Hf O O O O Hf Hf O O O O Hf Hf O O Hf Hf O Hf Hf O O O Hf O O O Be O O Tb Be O Tb Be Be O O O Be Be O", "tags": "00000101101101110010101010110010110000110110010101101101111000011010010022122212111111222121212112212111221211122211112212211211122222211221221111111111111111111", "positions_angstrom": [[2.89, 8.423, 5.773], [7.888, 6.806, 6.122], [8.286, 2.009, 7.1], [9.665, 8.575, 5.625], [4.387, 8.602, 5.198], [8.881, 2.702, 11.346], [6.776, 9.222, 8.655], [4.135, 3.526, 9.722], [8.513, 6.234, 12.957], [8.072, 8.752, 7.791], [10.45, 9.612, 12.23], [10.222, 5.614, 10.68], [1.938, 3.24, 6.84], [7.122, 0.052, 9.444], [8.039, 8.415, 14.41], [8.815, 5.246, 9.884], [1.843, 8.073, 8.315], [3.144, 2.26, 6.361], [8.114, 7.758, 12.958], [1.388, 6.0, 6.315], [5.941, 2.067, 10.558], [4.971, 0.527, 5.608], [3.781, 8.59, 12.071], [1.742, 9.541, 5.416], [8.641, 3.635, 10.037], [8.966, 5.626, 8.31], [6.557, 7.734, 12.222], [7.015, 4.728, 15.702], [0.643, 9.047, 7.773], [0.4, 2.81, 6.536], [0.506, 1.158, 10.063], [2.182, 4.626, 6.078], [6.284, 8.082, 9.63], [6.901, 3.452, 16.828], [7.006, 9.18, 5.363], [5.868, 2.868, 6.052], [1.496, 6.551, 7.847], [10.315, 5.756, 6.018], [3.255, 7.404, 11.076], [7.414, 5.909, 10.453], [8.16, 8.385, 6.197], [6.759, 0.704, 10.883], [8.177, 1.261, 11.411], [10.125, 0.452, 6.146], [8.85, 5.644, 6.686], [2.12, 1.617, 10.169], [0.329, 9.528, 6.236], [2.431, 8.073, 9.815], [4.987, 1.571, 8.112], [10.46, 2.253, 11.164], [2.161, 6.406, 11.718], [9.874, 1.693, 7.117], [0.298, 10.216, 10.709], [6.012, 10.277, 11.89], [2.157, 7.042, 5.338], [4.65, 6.547, 10.78], [6.234, 6.981, 10.774], [1.868, 3.999, 11.063], [9.124, 8.672, 12.042], [5.635, 9.435, 7.528], [4.702, 1.822, 6.519], [6.578, 3.609, 8.414], [3.113, 8.473, 7.39], [0.999, 5.292, 11.674], [8.584, 3.497, 12.664], [1.97, 3.516, 8.425], [2.571, 3.195, 9.853], [10.328, 1.296, 8.602], [8.047, 4.34, 6.222], [5.443, 2.714, 9.193], [7.188, 3.207, 6.944], [5.518, 9.542, 5.915], [3.434, 1.89, 20.888], [10.433, 0.419, 22.282], [1.728, 6.875, 16.589], [6.929, 1.889, 20.893], [5.178, 4.376, 22.658], [5.184, 6.818, 22.709], [5.193, 9.463, 14.123], [5.185, 9.626, 22.655], [1.624, 8.44, 19.188], [8.415, 4.539, 14.916], [8.658, 8.474, 19.026], [3.273, 9.583, 18.577], [10.261, 0.379, 13.218], [0.022, 4.603, 18.473], [10.43, 4.417, 20.701], [10.428, 7.14, 20.896], [10.439, 9.668, 20.697], [0.404, 2.421, 14.542], [1.686, 9.623, 22.652], [3.641, 4.748, 14.996], [3.431, 4.418, 20.703], [3.382, 4.425, 18.601], [10.431, 1.892, 20.895], [6.915, 4.718, 18.638], [7.236, 8.735, 16.958], [3.432, 7.138, 20.899], [8.679, 4.377, 22.657], [10.218, 5.925, 16.639], [6.936, 7.136, 20.89], [0.076, 4.28, 15.078], [8.743, 7.282, 17.306], [1.669, 3.364, 19.066], [1.686, 1.565, 22.705], [3.434, 0.419, 22.28], [5.131, 1.975, 17.124], [8.678, 6.821, 22.716], [5.317, 8.463, 19.035], [2.987, 0.295, 13.46], [8.5, 3.253, 19.009], [3.438, 9.663, 20.698], [6.932, 5.67, 22.285], [8.68, 3.007, 21.184], [4.874, 1.136, 15.409], [0.031, 8.369, 16.986], [5.248, 3.26, 19.026], [10.122, 3.334, 16.977], [6.93, 0.421, 22.284], [8.681, 8.256, 21.181], [9.044, 0.459, 18.432], [1.679, 4.373, 22.657], [8.686, 9.63, 22.649], [5.018, 5.815, 18.499], [8.636, 1.989, 17.254], [1.681, 8.254, 21.181], [1.761, 4.78, 15.938], [8.76, 1.133, 15.431], [0.529, 4.893, 13.173], [5.179, 1.57, 22.711], [5.181, 3.009, 21.183], [5.184, 8.255, 21.182], [1.675, 6.815, 22.711], [6.932, 9.666, 20.7], [10.427, 5.669, 22.287], [6.966, 9.808, 18.569], [3.923, 3.642, 16.794], [1.682, 3.007, 21.181], [3.429, 5.668, 22.288], [3.451, 7.905, 17.435], [8.68, 1.569, 22.71], [6.933, 4.414, 20.702], [0.144, 9.68, 18.528], [4.714, 0.462, 18.349], [6.877, 0.899, 17.276], [1.742, 0.175, 17.957], [8.415, 4.818, 13.32], [7.185, 5.923, 16.804], [1.848, 5.778, 18.317], [6.97, 10.105, 15.167], [4.695, 7.292, 18.174], [3.122, 3.546, 13.642], [1.805, 2.064, 12.895], [4.277, 0.186, 14.306], [5.309, 9.094, 12.609], [3.017, 6.672, 15.124], [8.741, 5.808, 18.773], [1.254, 8.832, 12.707], [2.645, 9.404, 12.845], [9.894, 1.246, 14.399], [5.7, 4.817, 14.835]]}, "notes_on_the_results": {"known_limit": "Where our DFT code holds a lanthanide's 4f shell in the core, it uses pslibrary's PAW files with an added f projector. That projector was set by agreement with VASP, so a repeat in VASP isn't wholly independent. "}, "run_times": ["melt and quench of 2 cells with the learned potential PET-MAD, 64 runs (161 atoms): 2,638 to 6,477 s each on 4 vCPUs (AMD EPYC, Intel Xeon).", "r²SCAN relaxation in our DFT code, 128 runs (161 atoms): 132 to 972 s each on 16 vCPUs (AMD EPYC, Intel Xeon).", "HSE06 single point in our DFT code, 4 runs (161 atoms): 801 to 875 s each on 16 vCPUs (AMD EPYC, Intel Xeon)."]}